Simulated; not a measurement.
{"material": "amorphous SiO₂/largely crystalline HfO₂ with an oxide layer of 75% Al and 25% Sn", "family": "dipole layers between amorphous silica and largely crystalline hafnia", "design": {"dopant": "Sn", "codopant": "Al", "share": 75}, "added_cations_1e14_per_cm2": {"Al": 5.44, "Sn": 1.81}, "method": "Learned potentials made this structure. NEP89 quenched the two films, and PET-MAD relaxed them, and then, with every mass set to 25 u, melted the middle of the stack at 5000 K, held it at 3200 K for 4.5 ps, cooled it to 1400 K in 9 ps and then to 100 K, and relaxed it. r²SCAN at 500 eV (PAW, Γ point, dipole correction) then relaxed it for up to 12 steps, towards 0.12 eV/Å. Atoms tagged 0 stayed where the potentials put them, and those tagged 2 moved as one body. The undoped stacks' and crystalline oxides' values were calculated beforehand in the DFT code, with the same PAW files. A threshold shift is the vacuum step of a blank, which is the same stack with a layer of HfO₂, less this stack's.", "check_against_measurements": "This method missed its check: for six elements, differences between mean shifts were 0.32 V off, where 0.25 was allowed and predicting no change gives 0.44. That supports a large change's direction, and not its size. The other quantities are unchecked. Measured with Al alone, in other stacks: +40 mV for each 10¹⁴/cm² (Suarez-Segovia et al., IEEE Electron Device Letters), and +0.12 V for 0.56 nm of its oxide (Zheng et al., IEEE Transactions on Electron Devices, 2022). No measured shift was compared for Sn.", "limits": "There is no silicon channel, gate metal or fixed charge, and the layer was put at the interface by hand. The potentials have no explicit long-range electrostatics. PET-MAD's energies favour large dipoles more than r²SCAN's do, so it probably exaggerates differences between layers. The slab's free faces can set its gap. The melt's height is fixed by an assumed volume for each oxide, which the added thickness mostly repeats.", "note": "This is one small glass. Its step scatters from glass to glass by 0.6 to 1.2 V, depending on the layer, so only the mean of many is a prediction. A state's shares are as the DFT code divides it among the atoms, and another division would give other shares.", "zero_of_the_shifts": "The blank only adds HfO₂ to HfO₂, which should shift nothing, yet its vacuum step lies 0.26 ± 0.05 V from that of the stack with no layer, for an unknown cause. So the zero of these shifts is unsure by about that much, and those from the blank were mostly more negative than the measured ones. This layer's mean shift is negative from the blank and positive from the stack with no layer, so the calculation doesn't show which way it moves a threshold.", "threshold_shift_of_all_cells_V": {"mean": -0.05, "standard_error": 0.076, "cells": 117, "mean_from_the_stack_with_no_layer": 0.253}, "r2SCAN": {"vacuum_step_hafnia_less_silica_eV": -0.407, "slab_gap_eV": 3.038, "highest_filled_state_shares": {"O": 0.94, "Si": 0.0, "Hf": 0.06, "Sn": 0.0, "Al": 0.0}, "lowest_empty_state_shares": {"O": 0.57, "Si": 0.05, "Hf": 0.04, "Sn": 0.29, "Al": 0.04}, "threshold_shift_V": -1.447, "largest_force_left_eV_per_angstrom": 0.096, "dopants": {"Al": {"effective_coordination_number": 4.57, "oxygen_bond_angstrom": 1.837, "share_of_its_oxygens_on_Si": 0.83, "share_of_its_oxygens_on_Hf": 0.22}, "Sn": {"effective_coordination_number": 4.49, "oxygen_bond_angstrom": 2.003, "share_of_its_oxygens_on_Si": 0.6, "share_of_its_oxygens_on_Hf": 0.2}}, "Si_O_Si_bridges": 35, "oxygens_on_one_Si": 25, "O_O_bonds": 0}, "structure_from_the_learned_potentials": {"cell_angstrom": [10.5, 10.5, 29.0], "elements": "O O O O O O O O O O Si O O Si O Si O Si Si Si O O Si O Si Si O O O O O O O O O Si Si Si Si O O O O Si Si Si Si O O O O O O Si O Si Si Si O Si Si O O O Si O O O O O O O Hf O O Hf O O O Hf Hf O Hf O Hf Hf Hf Hf O Hf O O Hf O O O Hf Hf Hf O O O O O O O O O O O O Hf Hf O Hf Hf O O O Hf O O Hf O O O O O Hf O O O O O O Hf O O Hf O O O O Hf Sn O Sn O O O O O O Al Al O O Al O O Al O Al Al O", "tags": "000000101001100110010111001110000001011111110011010100101011101010111111111211222211112211212122112222211112221211221211111121212122122122112222111111111111111111111", "positions_angstrom": [[5.554, 1.892, 6.469], [6.562, 4.452, 5.96], [10.26, 9.547, 7.906], [0.335, 1.472, 9.025], [4.855, 10.169, 7.833], [3.696, 0.195, 5.492], [7.565, 0.982, 11.673], [0.95, 10.071, 5.579], [1.678, 9.741, 12.58], [6.982, 8.707, 7.934], [5.445, 3.518, 6.763], [4.191, 8.781, 13.291], [4.178, 3.082, 11.836], [2.313, 3.588, 6.396], [0.058, 5.784, 8.172], [3.204, 7.461, 9.551], [0.568, 6.931, 13.585], [0.138, 5.9, 6.557], [1.889, 1.726, 8.628], [3.26, 9.448, 12.112], [4.656, 7.613, 8.738], [1.671, 7.85, 8.968], [0.919, 3.093, 13.985], [7.716, 3.339, 9.823], [2.177, 0.62, 5.952], [10.296, 10.442, 9.234], [3.074, 6.628, 14.733], [9.879, 3.629, 14.015], [5.607, 1.714, 10.143], [8.821, 9.131, 5.875], [3.919, 3.954, 6.305], [5.776, 3.847, 8.353], [0.394, 7.495, 6.207], [2.238, 0.575, 7.561], [6.264, 9.827, 5.693], [4.172, 1.745, 10.914], [7.304, 8.705, 6.321], [4.78, 4.032, 13.022], [1.056, 6.326, 9.382], [8.755, 8.448, 14.775], [8.069, 0.669, 9.338], [6.566, 5.594, 10.469], [3.303, 8.404, 10.881], [1.439, 6.698, 14.915], [7.601, 5.665, 6.403], [6.919, 4.729, 9.157], [7.932, 0.788, 13.274], [6.591, 7.213, 13.571], [7.612, 5.646, 8.025], [2.676, 5.888, 9.673], [9.173, 5.46, 5.956], [9.467, 0.161, 13.253], [2.057, 3.175, 7.944], [10.387, 9.056, 6.363], [9.794, 9.74, 10.525], [5.102, 0.3, 6.349], [6.626, 5.288, 16.458], [5.566, 8.991, 8.699], [8.456, 5.266, 12.683], [0.599, 0.206, 13.339], [7.233, 1.818, 10.138], [7.103, 7.134, 5.866], [7.67, 4.799, 15.376], [1.957, 2.213, 5.53], [7.679, 8.452, 13.558], [1.336, 4.87, 6.046], [6.174, 9.351, 10.156], [8.08, 8.639, 12.037], [1.541, 4.257, 13.004], [0.189, 6.068, 10.705], [2.899, 1.707, 9.887], [6.869, 10.016, 13.865], [3.221, 4.727, 15.806], [4.733, 1.538, 19.858], [5.096, 8.36, 15.609], [1.266, 7.231, 21.975], [8.183, 6.958, 19.841], [9.994, 1.67, 17.857], [8.266, 5.866, 23.451], [10.017, 4.566, 23.08], [4.769, 1.982, 21.978], [4.769, 5.863, 23.447], [9.955, 5.514, 19.397], [8.334, 1.72, 19.896], [1.133, 3.053, 18.166], [8.258, 8.158, 18.22], [6.515, 9.815, 23.077], [6.519, 4.57, 23.078], [2.987, 6.919, 17.769], [6.422, 0.293, 19.286], [6.515, 8.342, 21.685], [1.337, 6.984, 19.817], [1.266, 1.98, 21.979], [2.855, 9.493, 17.242], [1.265, 8.671, 23.5], [8.264, 0.613, 23.455], [4.657, 8.271, 17.72], [10.005, 0.343, 19.349], [10.014, 9.817, 23.078], [3.017, 3.092, 21.694], [10.017, 3.092, 21.692], [8.263, 8.672, 23.497], [4.77, 3.422, 23.504], [1.235, 9.702, 19.347], [1.237, 1.772, 19.837], [6.926, 6.582, 17.48], [1.279, 5.275, 15.653], [4.763, 0.613, 23.45], [10.017, 8.342, 21.688], [3.016, 8.344, 21.688], [4.058, 3.622, 14.394], [8.266, 7.23, 21.973], [3.089, 5.514, 19.353], [0.966, 7.902, 15.911], [4.766, 7.231, 21.973], [3.018, 4.566, 23.08], [8.185, 4.398, 19.657], [1.267, 5.862, 23.448], [7.761, 2.065, 14.154], [6.401, 5.457, 19.411], [9.925, 4.139, 17.851], [1.263, 4.457, 19.615], [1.271, 8.091, 18.091], [9.85, 9.377, 17.376], [8.267, 3.423, 23.505], [8.34, 9.682, 19.549], [10.014, 5.814, 21.492], [2.551, 1.547, 17.69], [8.267, 1.98, 21.98], [6.891, 1.44, 17.816], [1.266, 3.42, 23.508], [3.009, 0.564, 21.493], [10.001, 6.96, 17.999], [3.016, 5.815, 21.494], [10.012, 0.564, 21.495], [3.047, 0.474, 19.37], [4.766, 8.671, 23.501], [6.514, 0.565, 21.494], [8.229, 2.879, 18.237], [4.907, 7.017, 19.503], [1.263, 0.612, 23.452], [6.518, 5.815, 21.49], [6.519, 3.093, 21.691], [3.015, 9.818, 23.078], [2.484, 0.654, 15.954], [6.436, 3.966, 12.951], [10.435, 5.393, 12.536], [4.121, 0.602, 14.946], [6.572, 4.162, 17.648], [4.732, 4.492, 19.722], [1.656, 2.66, 15.431], [2.888, 4.181, 17.68], [6.525, 9.156, 17.866], [5.085, 9.752, 14.524], [4.803, 7.011, 14.278], [4.546, 9.648, 19.2], [1.069, 1.712, 13.101], [10.137, 9.048, 15.659], [3.954, 0.385, 11.794], [5.154, 5.675, 15.799], [7.873, 9.746, 10.643], [0.764, 10.354, 14.982], [6.694, 5.698, 12.234], [8.049, 3.84, 13.952], [4.803, 5.702, 12.84]]}, "structure_after_r2SCAN": {"cell_angstrom": [10.5, 10.5, 29.0], "elements": "O O O O O O O O O O Si O O Si O Si O Si Si Si O O Si O Si Si O O O O O O O O O Si Si Si Si O O O O Si Si Si Si O O O O O O Si O Si Si Si O Si Si O O O Si O O O O O O O Hf O O Hf O O O Hf Hf O Hf O Hf Hf Hf Hf O Hf O O Hf O O O Hf Hf Hf O O O O O O O O O O O O Hf Hf O Hf Hf O O O Hf O O Hf O O O O O Hf O O O O O O Hf O O Hf O O O O Hf Sn O Sn O O O O O O Al Al O O Al O O Al O Al Al O", "tags": "000000101001100110010111001110000001011111110011010100101011101010111111111211222211112211212122112222211112221211221211111121212122122122112222111111111111111111111", "positions_angstrom": [[5.554, 1.892, 6.469], [6.562, 4.452, 5.96], [10.26, 9.547, 7.906], [0.335, 1.472, 9.025], [4.855, 10.169, 7.833], [3.696, 0.195, 5.492], [7.595, 1.003, 11.571], [0.95, 10.071, 5.579], [1.727, 9.814, 12.417], [6.982, 8.707, 7.934], [5.445, 3.518, 6.763], [4.24, 8.807, 13.116], [4.26, 3.139, 11.619], [2.313, 3.588, 6.396], [0.058, 5.784, 8.172], [3.193, 7.476, 9.487], [0.547, 7.058, 13.369], [0.138, 5.9, 6.557], [1.889, 1.726, 8.628], [3.302, 9.512, 11.979], [4.656, 7.613, 8.738], [1.691, 7.862, 8.847], [0.934, 3.147, 13.679], [7.746, 3.342, 9.784], [2.177, 0.62, 5.952], [10.296, 10.442, 9.234], [3.054, 6.721, 14.478], [9.894, 3.698, 13.738], [5.671, 1.672, 9.994], [8.821, 9.131, 5.875], [3.919, 3.954, 6.305], [5.776, 3.847, 8.353], [0.394, 7.495, 6.207], [2.238, 0.575, 7.561], [6.264, 9.827, 5.693], [4.251, 1.756, 10.788], [7.304, 8.705, 6.321], [4.807, 4.086, 12.828], [1.058, 6.377, 9.333], [8.741, 8.484, 14.678], [8.173, 0.651, 9.269], [6.549, 5.633, 10.411], [3.285, 8.484, 10.75], [1.432, 6.815, 14.687], [7.601, 5.665, 6.403], [6.919, 4.729, 9.157], [7.962, 0.824, 13.167], [6.591, 7.251, 13.447], [7.612, 5.646, 8.025], [2.653, 5.918, 9.673], [9.173, 5.46, 5.956], [9.477, 0.164, 13.128], [2.057, 3.175, 7.944], [10.387, 9.056, 6.363], [9.846, 9.728, 10.534], [5.102, 0.3, 6.349], [6.602, 5.379, 16.178], [5.566, 8.991, 8.699], [8.446, 5.351, 12.538], [0.614, 0.272, 13.122], [7.292, 1.8, 10.049], [7.103, 7.134, 5.866], [7.705, 4.874, 15.161], [1.957, 2.213, 5.53], [7.691, 8.472, 13.447], [1.336, 4.87, 6.046], [6.193, 9.372, 10.137], [8.108, 8.61, 11.932], [1.55, 4.332, 12.732], [0.149, 6.205, 10.624], [2.934, 1.676, 9.838], [6.902, 10.052, 13.719], [3.193, 4.803, 15.511], [4.727, 1.681, 19.495], [5.104, 8.427, 15.402], [1.242, 7.364, 21.624], [8.157, 7.076, 19.488], [9.978, 1.795, 17.504], [8.242, 5.998, 23.099], [9.992, 4.699, 22.728], [4.744, 2.115, 21.627], [4.744, 5.996, 23.096], [9.918, 5.636, 19.049], [8.294, 1.837, 19.529], [1.098, 3.178, 17.841], [8.246, 8.292, 17.893], [6.49, 9.948, 22.726], [6.495, 4.702, 22.726], [2.973, 7.042, 17.467], [6.427, 0.434, 18.943], [6.49, 8.475, 21.334], [1.309, 7.097, 19.489], [1.241, 2.113, 21.628], [2.876, 9.64, 16.963], [1.241, 8.804, 23.149], [8.24, 0.746, 23.103], [4.652, 8.382, 17.487], [9.996, 0.465, 19.007], [9.99, 9.95, 22.727], [2.993, 3.225, 21.342], [9.992, 3.225, 21.34], [8.239, 8.805, 23.146], [4.745, 3.555, 23.153], [1.236, 9.837, 19.044], [1.206, 1.901, 19.491], [6.894, 6.686, 17.165], [1.245, 5.373, 15.374], [4.738, 0.746, 23.098], [9.992, 8.475, 21.336], [2.992, 8.476, 21.336], [4.055, 3.641, 14.164], [8.241, 7.363, 21.621], [3.059, 5.624, 19.033], [0.995, 8.043, 15.654], [4.741, 7.364, 21.622], [2.993, 4.699, 22.729], [8.161, 4.507, 19.309], [1.243, 5.994, 23.097], [7.817, 2.116, 14.027], [6.377, 5.56, 19.095], [9.9, 4.27, 17.504], [1.226, 4.583, 19.276], [1.269, 8.225, 17.814], [9.877, 9.536, 17.116], [8.243, 3.556, 23.153], [8.333, 9.798, 19.224], [9.989, 5.946, 21.141], [2.552, 1.7, 17.376], [8.242, 2.113, 21.628], [6.895, 1.537, 17.431], [1.241, 3.553, 23.156], [2.984, 0.697, 21.142], [9.993, 7.098, 17.668], [2.992, 5.948, 21.142], [9.988, 0.697, 21.143], [3.052, 0.607, 19.048], [4.742, 8.804, 23.15], [6.489, 0.698, 21.142], [8.207, 2.993, 17.877], [4.894, 7.134, 19.207], [1.239, 0.745, 23.101], [6.494, 5.947, 21.139], [6.495, 3.226, 21.339], [2.99, 9.951, 22.727], [2.53, 0.764, 15.682], [6.455, 4.006, 12.814], [10.413, 5.479, 12.411], [4.161, 0.681, 14.677], [6.502, 4.251, 17.347], [4.702, 4.612, 19.394], [1.674, 2.724, 15.106], [2.866, 4.294, 17.365], [6.509, 9.282, 17.564], [5.116, 9.812, 14.333], [4.792, 7.083, 14.094], [4.539, 9.767, 18.937], [1.012, 1.777, 12.774], [10.161, 9.177, 15.424], [4.052, 0.428, 11.71], [5.138, 5.744, 15.493], [7.908, 9.731, 10.578], [0.802, 10.482, 14.762], [6.7, 5.774, 12.156], [8.063, 3.89, 13.758], [4.819, 5.75, 12.655]]}, "run_times": ["melt and quench of 2 cells with the learned potential PET-MAD, 64 runs (165 atoms): 2,051 to 6,573 s each on 4 vCPUs (AMD EPYC, Intel Xeon).", "r²SCAN relaxation, 127 runs (165 atoms): 98 to 1,062 s each on 16 vCPUs (AMD EPYC, Intel Xeon).", "HSE06 single point, 3 runs (165 atoms): 389 to 684 s each on 16 vCPUs (AMD EPYC)."]}